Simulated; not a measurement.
{"formula": "YbTl3", "space_group": "Pm-3m", "property": "electric field gradients and quadrupole couplings", "method": {"name": "r²SCAN", "program": "dft", "known_error": "In our tests on 74 crystals, 83 quadrupole couplings of various elements lay typically 10% from the measured ones, and within 25% four times in five, though small ones can be far off."}, "notes": ["The gradients are for atoms at rest. Vzz is the tensor's principal value of largest size.", "Spin–orbit coupling is left out, which can move the gradients at and beside Yb and Tl. In our tests it moved some heavy elements' by next to nothing, and Bi's in Bi₂Se₃ by over half.", "We haven't compared a gradient at Tl with measurement, so the known error doesn't cover it.", "The remaining notes are on the crystal's structure and ground state.", "r²SCAN binds trivalent Yb too weakly, by about 0.6 eV for each Yb atom beyond its usual error, and divalent YbCl₂ by 0.4, in our tests against measurement. It also puts Yb's filled 4f levels too high, which narrows the gap of a compound of divalent Yb or closes it."], "caution": "The crystal's structure or ground state is in some doubt; see the notes after the results.", "structure": {"cell": {"a": 4.766}, "sites": [["Yb", "1a", 0, 0, 0], ["Tl", "3c", 0, 0.5, 0.5]], "relaxed_in": "r²SCAN", "starting_structure": "a calculated one from the Materials Project"}, "values": {"sites": {"Yb": {"Vzz_1e21_V_per_m2": 0.0}, "Tl": {"Vzz_1e21_V_per_m2": 21.3, "asymmetry": 0.0, "Vzz_axis": "along ⟨100⟩"}}}, "ground_state": {"method": "r²SCAN", "program": "dft", "energy_above_hull_meV_per_atom": 0, "magnetic_order": "none"}, "notes_on_the_results": {"notes": ["Among the atoms of Tl, Vzz lies along 3 different directions.", "By Löwdin's projections, Tl's p orbital along the axis of Vzz holds 0.47 electrons, and the two across it 0.65 each on average. These counts move charge from anions to cations, so they compare only between sites with like neighbours, and to about 0.03 electron. In our tests an imbalance of under 0.2 electron followed the gradient poorly.", "The remaining notes are on the crystal's structure and ground state.", "Learned potentials relaxed some other structures of this formula and put them higher, and DFT didn't calculate them, so one may still be lower.", "Spin–orbit coupling takes the ground state's density of states at the Fermi level from 0.65 to 0.79 per eV per atom."]}, "run_times": {"this_property": ["r²SCAN single point with electric field gradients, 2 runs (4 atoms): 19 s (3,456 k-points) and 41 s (9,826 k-points) on 4 vCPUs (AMD EPYC).", "r²SCAN single point (4 atoms, 2,048 k-points): 18 s on 4 vCPUs (AMD EPYC).", "Together these used 5.2 vCPU-minutes."]}}